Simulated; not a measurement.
{"formula": "Na5Al3F14", "space_group": "P4/mnc", "property": "relaxed structure and ground state", "method": {"name": "optB88-vdW", "program": "VASP 6.6.1", "in_general": "The crystal is relaxed with density functional theory in VASP, a plane-wave PAW code, using optB88-vdW, a nonlocal van der Waals functional, with spin. DFT starts from a learned potential's guess (PET-MAD or PET-OMat) where that lies near the starting structure, and from the starting structure too where the guess goes far. A few collinear magnetic orders are tried wherever a moment survives, and the relaxation keeps the starting symmetry unless such an order lowers it. All this is at 0 K, for perfectly ordered crystals, without zero-point energy, spin–orbit coupling or a Hubbard U. VASP gives the energies, forces and stresses, and our own optimiser moves the atoms and the cell, with the stress corrected for the finite cutoff."}, "structure": {"cell": {"a": 7.011, "c": 10.439}, "sites": [["Na", "2a", 0, 0, 0], ["Na", "8g", 0.2199, 0.7199, 0.25], ["Al", "2b", 0, 0, 0.5], ["Al", "4c", 0, 0.5, 0], ["F", "4e", 0, 0, 0.3266], ["F", "8h", 0.2522, 0.5745, 0], ["F", "16i", 0.0412, 0.3193, 0.1211]], "relaxed_in": "optB88-vdW", "starting_structure": "a measured one from the Crystallography Open Database", "before_relaxation": {"space_group": "P4/mnc", "cell": {"a": 7.014, "c": 10.402}, "sites": [["Na", "2a", 0, 0, 0], ["Na", "8g", 0.2232, 0.7232, 0.25], ["Al", "2b", 0, 0, 0.5], ["Al", "4c", 0, 0.5, 0], ["F", "4e", 0, 0, 0.3289], ["F", "8h", 0.2523, 0.5642, 0], ["F", "16i", 0.0364, 0.3206, 0.1198]]}}, "values": {"volume_Å3_per_atom": 11.66, "density_g_per_cm3": 2.99, "formation_energy_eV_per_atom": -3.466, "band_gap_eV": 6.81, "least_direct_gap_eV": 6.84, "magnetic_order": "none"}, "measured": ["Measured at an unlisted temperature: a = 7.014 Å and c = 10.402 Å (Jacoboni et al., Journal of Solid State Chemistry, 1981; COD 9012139). The relaxed volume is 0.3% larger. In the measured cell, the relaxed fractional coordinates put every atom within 0.08 Å of its measured place."], "notes_on_the_results": {"notes": ["Relaxed Na₅Al₃F₁₄: space group P4/mnc, 44 atoms in the primitive cell, 11.66 Å³ per atom, 2.99 g/cm³", "Neighbours: Na1 has 8 F at 2.59 Å [distorted NaF₈ cube]. Na2 has 8 F (4 at 2.26 to 2.29 and 4 at 2.62 to 2.81 Å) [2 more F at 3.36 Å]. Al1 and Al2 have 6 F at 1.81 to 1.84 Å [AlF₆ octahedron]. F1 has 1 Al at 1.81 Å and 4 Na at 2.62 Å. F2 has 2 Al at 1.81 and 1.84 Å (147° apart) and 2 Na at 2.81 Å. F3 has 1 Al at 1.81 Å and 3 Na (1 at 2.26, 1 at 2.29 and 1 at 2.59 Å). The shortest Na–Al distance is 3.40 Å, Al–Al 3.51 Å and Na–Na 3.53 Å.", "Formation energy: −3.466 eV per atom, from bcc Na (space group Im-3m), fcc Al (space group Fm-3m) and F₂ molecules.", "Magnetism: no moments survive from a start with parallel spins.", "Band gap (optB88-vdW): 6.81 eV, indirect, from M to Γ. The least direct gap is 6.84 eV, at Γ."]}, "run_times": {"this_calculation": ["The learned potential PET-MAD, first guess at the structure, which DFT may not use (44 atoms): 10 s on 4 vCPUs (Intel Xeon).", "VASP, optB88-vdW single point, 2 runs (44 atoms): 2.4 min (36 k-points) and 2.9 min (18 k-points, spin-polarised, light settings) on 32 vCPUs (AMD EPYC).", "The learned potential PET-OMat, finite-difference Hessian to precondition DFT's relaxation (44 atoms): 9 s on 4 vCPUs (Intel Xeon).", "VASP, optB88-vdW relaxation (44 atoms, 18 k-points, 3 steps): 3.9 min on 32 vCPUs (AMD EPYC).", "VASP, optB88-vdW single point with band energies (44 atoms, 36 k-points, bands at 50 k-points): 6.9 min on 32 vCPUs (Intel Xeon).", "Together these used 8.6 vCPU-hours."]}}